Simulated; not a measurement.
{"formula": "In2GaF5", "space_group": "P4/mmm", "property": "relaxed structure and formation energy", "method": {"name": "r²SCAN", "program": "dft", "known_error": "On oxides and halides in our tests, it missed measured formation enthalpies by 0.07 eV per atom and volumes by 1% on average. Its competing phases and elements may have used any of our builds. Put on one zero, their energies agreed within 0.13 meV per atom in nine of ten, but about one magnetic run in fifty ended in another state."}, "notes": ["A learned potential took the relaxation's first steps, and DFT finished it. No distortion of lower symmetry was looked for, except any that an order of spins or orbitals brings, so the crystal may be unstable against one.", "The hull is built from a list of measured and predicted phases of these elements, in the same method. Most of those were relaxed by a learned potential and then loosely by DFT, which in a few left the potential's cell as it was.", "A label such as F1 counts that element's sites, in the structure's order.", "The formation energy is relative to tetragonal In, α-Ga and F₂ molecules.", "The gap of a halide in r²SCAN is typically 25 to 35% too narrow, by our tests."], "structure": {"cell": {"a": 6.175, "c": 3.893}, "sites": [["In", "2e", 0, 0.5, 0.5], ["Ga", "1a", 0, 0, 0], ["F", "1b", 0, 0, 0.5], ["F", "4j", 0.2143, 0.2143, 0]], "relaxed_in": "r²SCAN", "before_relaxation": {"source": "a calculated one, made by putting other elements into a structure from the Materials Project or the Crystallography Open Database and relaxing it with the learned potential PET-OMat", "space_group": "P4/mmm", "cell": {"a": 6.266, "c": 3.983}, "sites": [["In", "2e", 0, 0.5, 0.5], ["Ga", "1a", 0, 0, 0], ["F", "1b", 0, 0, 0.5], ["F", "4j", 0.2147, 0.2147, 0]]}}, "values": {"formation_energy_eV_per_atom": -2.313, "energy_above_hull_meV_per_atom": 77, "cohesive_energy_eV_per_atom": 3.82, "band_gap_eV": 3.09, "gap_is_direct": false, "least_direct_gap_eV": 3.41, "density_g_per_cm3": 4.41, "volume_Å3_per_atom": 18.55, "magnetic_order": "none", "dimensions_of_bonding": 3, "is_polar": false, "nearest_neighbours_Å": {"Ga–F": 1.87, "In–F": 2.94}, "neighbours": {"In": "10 F (8 at 2.94 and 2 at 3.09 Å)", "Ga": "6 F (4 at 1.87 and 2 at 1.95 Å) [GaF₆ octahedron]", "F1": "2 Ga at 1.95 Å (180° apart) and 4 In at 3.09 Å", "F2": "1 Ga at 1.87 Å and 4 In at 2.94 Å"}, "shortest_distances_of_other_pairs_Å": {"In–Ga": 3.65, "In–In": 3.89, "Ga–Ga": 3.89}, "lowest_mixture_of_other_formulas": [{"formula": "InGaF6", "space_group": "R-3", "share_of_atoms": 0.5, "formation_energy_eV_per_atom": -2.859, "structure_is_from": "Alexandria"}, {"formula": "InGaF4", "space_group": "C2/c", "share_of_atoms": 0.375, "formation_energy_eV_per_atom": -2.561, "structure_is_from": "OQMD"}, {"formula": "In", "share_of_atoms": 0.125}], "energy_above_that_mixture_meV_per_atom": 77}, "notes_on_the_results": {"notes": ["Through its 10 F, In shares faces with 6 In and 4 Ga, and corners with 10 In. Through its 6 F, Ga shares faces with 8 In, and corners with 2 Ga (Ga–F–Ga 180°).", "Another structure of this formula, one from Alexandria in space group C2/c, lies 55 meV per atom below the crystal. That structure has a formation energy of −2.368 eV per atom and 17.5 Å³ per atom, and is listed with 16 atoms in its primitive cell. On its own mesh of k-points, that structure's gap is 2.7 eV in r²SCAN.", "No moments survive from a start with parallel spins.", "The band gap is indirect, from Γ to M. The least direct gap lies at Z."]}, "run_times": {"relaxation_and_ground_state": ["The learned potential PET-MAD, first guess at the structure, which DFT may not use (8 atoms): 12 s on 4 vCPUs (AMD EPYC).", "r²SCAN single point (8 atoms, 72 k-points, spin-polarised): 7 s on 4 vCPUs (Intel Xeon Platinum 8259CL).", "r²SCAN relaxation, 2 runs (8 atoms): 6 s (250 k-points, 2 steps) and 9 s (72 k-points, 7 steps) on 4 vCPUs.", "r²SCAN single point with band energies, 3 runs (8 atoms, 72 k-points): from 7 s (bands at 67 k-points) to 14 s (bands at 22 k-points) on 4 vCPUs (Intel Xeon), summing to 30 s.", "Together these used 4.3 vCPU-minutes."]}}